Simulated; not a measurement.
{"formula": "Ba4Ga4SnSe12", "space_group": "P-42_1c", "property": "relaxed structure and ground state", "method": {"name": "revPBE+D3", "program": "dft", "in_general": "The crystal is relaxed with density functional theory in a plane-wave PAW code, using revPBE+D3, with spin. That is revPBE, a GGA functional, with the D3(BJ) correction for dispersion forces. DFT starts from a learned potential's guess (PET-MAD or PET-OMat) where that lies near the starting structure, and from the starting structure too where the guess goes far. A few collinear magnetic orders are tried wherever a moment survives, and the relaxation keeps the starting symmetry unless such an order lowers it. All this is at 0 K, for perfectly ordered crystals, without zero-point energy, spin–orbit coupling or a Hubbard U."}, "structure": {"cell": {"a": 13.582, "c": 6.43}, "sites": [["Ba", "8e", 0.0197, 0.307, 0.4495], ["Ga", "8e", 0.1443, 0.7573, 0.9431], ["Sn", "2a", 0, 0, 0], ["Se", "8e", 0.013, 0.6417, 0.9529], ["Se", "8e", 0.0912, 0.8958, 0.7305], ["Se", "8e", 0.195, 0.7982, 0.294]], "relaxed_in": "revPBE+D3", "starting_structure": "a measured one from the Crystallography Open Database", "before_relaxation": {"space_group": "P-42_1c", "cell": {"a": 13.607, "c": 6.509}, "sites": [["Ba", "8e", 0.0213, 0.3015, 0.4539], ["Ga", "8e", 0.1412, 0.7594, 0.9468], ["Sn", "2a", 0, 0, 0], ["Se", "8e", 0.0125, 0.6402, 0.9571], ["Se", "8e", 0.0877, 0.899, 0.7508], ["Se", "8e", 0.1962, 0.793, 0.2931]]}}, "values": {"volume_Å3_per_atom": 28.24, "density_g_per_cm3": 5.3, "formation_energy_eV_per_atom": -1.193, "band_gap_eV": 1.5, "least_direct_gap_eV": 1.5, "magnetic_order": "none"}, "measured": ["Measured at 153 K: a = 13.607 Å and c = 6.509 Å (Yin et al., Dalton Transactions, 2014; COD 7033349). The relaxed volume is 1.6% smaller. In the measured cell, the relaxed fractional coordinates put every atom within 0.15 Å of its measured place. One Sn atom's 4 nearest Se in the measured crystal lie at a mean of 2.44 Å, and in the relaxed one the same atoms lie at a mean of 2.56 Å. Either the calculation or the measurement may be at fault, since published coordinates are often much less sure than the cell."], "notes_on_the_results": {"notes": ["Relaxed Ba₄Ga₄SnSe₁₂: space group P-42_1c, 42 atoms in the primitive cell, 28.24 Å³ per atom, 5.30 g/cm³", "Neighbours: Ba has 9 Se (8 at 3.25 to 3.62 and 1 at 4.18 Å) and 3 Ga (1 at 3.82, 1 at 3.97 and 1 at 4.04 Å) [1 more Se at 4.85 Å]. Ga has 4 Se at 2.38 to 2.45 Å [GaSe₄ tetrahedron, angles 102 to 115°]. Sn has 4 Se at 2.56 Å [SnSe₄ tetrahedron, angles 95 to 117°]. Se1 has 1 Ga at 2.38 Å and 4 Ba at 3.25 to 3.34 Å. Se2 has 1 Ga at 2.44 Å, 1 Sn at 2.56 Å (Ga–Se–Sn 101°) and 2 Ba at 3.35 and 3.62 Å. Se3 has 2 Ga at 2.42 and 2.45 Å (106° apart) and 3 Ba (1 at 3.34, 1 at 3.40 and 1 at 4.18 Å). The shortest Ga–Sn distance is 3.85 Å and Ga–Ga 3.88 Å.", "Formation energy: −1.193 eV per atom, from bcc Ba (space group Im-3m), α-Ga (space group Cmce), white Sn (space group I4_1/amd; revPBE+D3 puts this form 96 meV per atom lower than grey Sn) and trigonal Se (space group P3_121).", "Magnetism: no moments survive from a start with parallel spins.", "Band gap (revPBE+D3): 1.50 eV, direct, at Γ."]}, "run_times": {"this_calculation": ["The learned potential PET-MAD, first guess at the structure, which DFT may not use (42 atoms): 18 s on 4 vCPUs (AMD EPYC).", "revPBE+D3 single point, 2 runs (42 atoms): 64 s (32 k-points) and 99 s (8 k-points, spin-polarised) on 4 vCPUs (AMD EPYC).", "revPBE+D3 relaxation (42 atoms, 8 k-points, 8 steps): 1.9 min on 16 vCPUs (AMD EPYC).", "revPBE+D3 single point with band energies, 2 runs (42 atoms, 8 k-points): 28 s (bands at 15 k-points) and 74 s (bands at 46 k-points) on 16 vCPUs.", "s-dftd3, D3 dispersion energies at several volumes (42 atoms): 1 s on 4 vCPUs (Intel Xeon).", "Together these used 69 vCPU-minutes."]}}